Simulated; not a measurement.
{"kind": "the pinning of a ferroelectric domain wall by a point defect", "material": "Hf₀.₅Zr₀.₅O₂ (ordered, in planes that alternate along c)", "phase": "the polar orthorhombic phase (Pca2₁), with its long axis a, its polar and spacer layers of oxygen stacked along b, and its polar axis c. Its non-polar parent is taken as the cubic fluorite", "condition": "on its own relaxed lattice", "wall": "180° wall on (100), with the tetragonal pattern reversed and the polar layers in register", "domains": "B is A under the operation (a,b,−c) about a cation's site of the cubic fluorite. The tetragonal pattern is the oxygen columns' alternating shift along a.", "route": "As the wall moves, the threefold oxygens pass through the cations' plane, into the next tetrahedron along c.", "defect": "Si in place of Hf paired with a vacancy of O, neutral", "site": "at (0, 0, 0) and (0.25, −0.25, 0.25) of the non-polar parent's cell. The oxygen's site has 3 cation neighbours in A and 3 in B", "method": "Plane-wave PAW DFT at 0 K, with no applied field and no zero-point energy, in our DFT code, whose builds are named with the runs below. The main method is r²SCAN+rVV10, on whose forces the structures were relaxed. The periodic cell has 192 sites and two walls, and is 42 Å long. Its vectors are held at the clean cell's, midway through a step. The defect repeats every 7.1 Å along the wall, one to 51 Å², and every energy is for that area. One wall was put at 6 places, 2.6 Å apart. At each, the defect began on its own site, wherever the switching had carried that, and its diffusion wasn't searched. Deep in a domain the defect lies 12.3 Å or more from either wall. Each time DFT relaxed it, the learned potential PET-MAD then relaxed 11 shaken copies, and DFT tried the lowest other forms that it found, and those from the wall's other places, if any. PET-MAD also relaxed up to 25 starts each time with one nearby oxygen moved by about 1 Å. DFT tried up to three low forms from those, and any like forms from the other places, short of a hop, which lowered 5 of the 8 structures, by up to 0.51 eV. The cell's second wall has a slightly higher form than the first, and fell out of it in 2 of the relaxations. Each time it was put back and the cell relaxed again, so that its fall wouldn't count as the defect's. Switching carries one part of the defect along, and a wall that leaves it behind wasn't calculated. At its lowest place, the host's moves and any empty site count from a clean cell whose wall lies only about there, which can shift them by 0.1 Å or more. A climbing elastic band joins each place to the next. It began on the clean wall's path, and on another too where PET-MAD found a lower one from other orders of the moving rows. The values in r²SCAN, PBEsol, LDA and HSE06 are single points on the main method's structures, stretched to each one's own lattice, which tend to agree better than separate relaxations would. Our DFT code's energies are on a shifted 2×2×1 k-mesh, at a cutoff of 540 eV (510 in HSE06). Its search for lower electronic states was on for each of those points. They began as closed shells, and all of the main method's were also tested with spin.", "numerical_checks": "For 55 cases in AlN, GaN and ZnO, a cell of 1.5 or 2 times the area, with longer columns, changed 54 bindings by 0.012 eV on average (7% of their mean size, and 0.15 eV at most, though some under 0.04 eV rose by half or more), and one by 0.22 eV, or 46% (GaN's N vacancy with a charge of +3, which took another form in the wider cell). But the barrier through the defect, less the clean wall's, fell in 46 of the 47 that have one, on average by about 100% of its mean size, and in nine enough to change its sign. For three defects in PbTiO₃, at 2.25 times the area, those two changes were 27% and 87%. For six at HfO₂'s Pbca wall, at twice the area, they were 7% and 104%, and for a charged vacancy the second changed sign. At another of HfO₂'s (010) walls three bindings fell by 8 to 38%, most for a charged vacancy that had held the wall partway through a step. So barriers, and such bindings, hold only for the cell that is named. Other walls of fluorites, and the niobates, hadn't been compared so. In 16 cases VASP's bindings on the same structures differed by 4% on average. Three times as many shaken copies changed none of 15 defects in AlN, HfO₂ and PbTiO₃ by over 1 meV, but shakes can miss a lower form altogether. Only fluorites can have had such starts, and the method says if they did. ", "series": ["The 180° wall on (100), with the tetragonal pattern reversed and the polar layers in register, moving so that the threefold oxygens pass through the cations' plane, into the next tetrahedron along c, in Hf₀.₅Zr₀.₅O₂ (ordered, in planes that alternate along c), on its own relaxed lattice, with a defect at (0, 0, 0) and (0.25, −0.25, 0.25) of the non-polar parent's cell, in a supercell of 192 sites, changing the defect", "The 180° wall on (100), with the tetragonal pattern reversed and the polar layers in register, moving so that the threefold oxygens pass through the cations' plane, into the next tetrahedron along c, with Si in place of a cation paired with a vacancy of O, neutral, at (0, 0, 0) and (0.25, −0.25, 0.25) of the non-polar parent's cell, in a supercell of 192 sites, changing the crystal"], "lab_check": "No measured wall energy, barrier or binding energy was found for HfO₂ or ZrO₂, so these values are unchecked. Of the first twelve 180° walls calculated in Hf₀.₅Zr₀.₅O₂, the main method's lowest is the one that is locally Pbca, which is the one that has been imaged (PMC8814215). That is a weak test, since earlier calculations agree. A preprint's line scans find more La at two of HfO₂'s walls than in the domains (arXiv:2603.15041), and our mark, set beforehand, was that La paired with a vacancy binds by over 0.05 eV at more than half of the walls. It does so at four of the six that were calculated, one of them by only 0.07 eV, and the other two give no binding, since the vacancy hops. That too is weak, as it tests only a sign, and our rule for telling a hop was settled after those runs.", "doubts": ["The defect's own distortion blurs where the wall lies, so the wall's places are only numbered, as the bands join them. A wall can slide as it relaxes, and several starts can end as one, so the numbered places needn't be those where it was put, nor evenly spaced."], "frame": "The wall lies in the xy plane, with the domain A above it and B below, and a step moves it upwards, so that B grows. From the non-polar parent, A's cations are shifted against its anions towards +x, and B's towards −x, and at a 90° wall both towards +z as well. A row is a line of atoms along x.", "meanings": "The binding energy is how far the lowest of the wall's places lies below the defect deep in the domain that it prefers. It's about zero or negative for a defect that repels the wall. It's counted from the named site, and another may be far lower even in a domain. The highest climb is the largest rise from any place to a later one as the wall passes, where steps beyond those calculated are taken to have the clean barrier.", "binding_energy_eV": {"r²SCAN+rVV10": 0.192, "r²SCAN": 0.209, "PBEsol": 0.36, "LDA": 0.29, "HSE06": 0.243}, "energy_deep_in_B_less_that_deep_in_A_eV": {"r²SCAN+rVV10": -0.032, "r²SCAN": -0.032, "PBEsol": -0.025, "LDA": -0.023, "HSE06": -0.031}, "clean_wall's_barrier_eV": {"r²SCAN+rVV10": 0.112, "r²SCAN": 0.105, "PBEsol": 0.116, "LDA": 0.138, "HSE06": 0.106}, "highest_climb_to_pass_the_defect_upwards_and_downwards_eV": {"r²SCAN+rVV10": [1.131, 1.349], "r²SCAN": [1.201, 1.442], "PBEsol": [1.111, 1.261], "LDA": [1.04, 1.192], "HSE06": [1.251, 1.525]}, "agreement": "The methods agree on the sign of the defect's binding energy to the wall, and span 47% of the largest value. The methods agree on the sign of the highest climb to pass the defect, in the harder direction, less the clean wall's barrier, and span 26% of the largest value.", "as_the_wall_passes": {"states": ["defect deep in A", "wall at place 1", "top of band 1", "wall at place 2", "top of band 2", "wall at place 3", "top of band 3", "wall at place 4", "top of band 4", "wall at place 5", "top of band 5", "wall at place 6", "defect deep in B"], "energies_eV": {"r²SCAN+rVV10": [0.0, 0.077, 0.307, 0.259, 1.125, 0.192, 0.548, -0.187, -0.172, -0.224, 0.907, 0.205, -0.032], "r²SCAN": [0.0, 0.079, 0.31, 0.266, 1.201, 0.172, 0.552, -0.21, -0.191, -0.241, 0.94, 0.186, -0.032], "PBEsol": [0.0, 0.067, 0.289, 0.236, 0.875, -0.026, 0.277, -0.33, -0.319, -0.386, 0.725, 0.189, -0.025], "LDA": [0.0, 0.067, 0.305, 0.237, 0.879, 0.033, 0.325, -0.249, -0.234, -0.313, 0.727, 0.21, -0.023], "HSE06": [0.0, 0.078, 0.31, 0.272, 1.251, 0.107, 0.522, -0.23, -0.215, -0.274, 0.961, 0.183, -0.031]}}, "in_r²SCAN+rVV10": {"clean_wall_energy_mJ_per_m2": 250, "single_domain": {"lattice_Å": {"a": 5.251, "b": 5.039, "c": 5.063}, "change_of_polarisation_as_the_wall_passes_by_Berry_phases_µC_per_cm2": 134.4}, "deep_in_A": {"Si in place of Hf": {"distances_to_the_nearest_counter_ions_Å": [1.66, 1.67, 1.68, 1.69, 2.59, 2.64, 2.86, 3.55], "Bader_charge": 3.3}, "a vacancy of O": {"distances_of_the_nearest_counter_ions_from_the_empty_site_Å": [1.84, 2.08, 2.27, 2.94]}, "from_the_first_part_to_the_second_Å": [0.9, -0.84, 1.91], "furthest_move_of_a_host_atom": "O, by 0.81 Å"}, "deep_in_B": {"Si in place of Hf": {"distances_to_the_nearest_counter_ions_Å": [1.66, 1.67, 1.68, 1.69, 2.59, 2.64, 2.86, 3.55], "Bader_charge": 3.3}, "a vacancy of O": {"distances_of_the_nearest_counter_ions_from_the_empty_site_Å": [1.83, 2.08, 2.27, 2.93]}, "from_the_first_part_to_the_second_Å": [-0.9, -0.84, 1.91], "furthest_move_of_a_host_atom": "O, by 0.81 Å"}, "at_the_lowest_of_the_wall's_places": {"Si in place of Hf": {"distances_to_the_nearest_counter_ions_Å": [1.68, 1.73, 1.81, 2.66, 2.9, 2.93, 2.95, 3.32], "Bader_charge": 1.98}, "a vacancy of O": {"distances_of_the_nearest_counter_ions_from_the_empty_site_Å": [1.94, 2.05, 2.46, 3.07]}, "from_the_first_part_to_the_second_Å": [-0.9, -0.42, 1.8], "furthest_move_of_a_host_atom": "O, by 0.63 Å"}}, "from_the_last_filled_level_to_the_first_empty_one_on_the_k-mesh_deep_in_A_deep_in_B_and_at_the_lowest_place_eV": {"r²SCAN+rVV10": [1.5, 1.5, 2.25], "HSE06": [2.15, 2.16, 2.95], "with_the_walls_and_no_defect": {"r²SCAN+rVV10": 4.36, "HSE06": 5.48}}, "structure_in_r²SCAN+rVV10": {"about": "The atoms within 3.9 Å of the first-named part of the defect at the lowest of the wall's places, in Å from it.", "atoms": ["Si 0.000 0.000 0.000", "O -0.886 -1.174 -0.817", "O 1.633 -0.454 0.328", "O 0.603 1.237 -1.171", "O 0.862 2.129 1.336", "O 1.381 -1.338 -2.168", "O -1.863 1.916 1.208", "O -1.864 1.509 -1.710", "Zr 1.997 0.517 2.254", "Zr 2.110 -2.369 -0.405", "O 0.673 -3.060 1.092", "Hf -0.510 -2.136 2.605", "Zr 1.961 2.826 -0.266", "Hf -0.478 -2.267 -2.630", "Zr 2.049 0.397 -2.917", "O 1.627 -1.333 2.951", "O -3.661 -0.401 0.534", "O -1.202 -0.597 -3.506", "O -1.768 -3.163 1.065", "Hf -0.504 2.744 -2.595", "Hf -0.577 2.784 2.537", "Zr -3.102 -2.213 -0.266", "Zr -3.069 0.641 2.233", "O 3.246 1.510 -1.529"]}, "notes_on_the_results": {"doubts": ["Deep in A the defect shifted 1 of the rows beside it by over a third of a reversal.", "Deep in B the defect shifted 1 of the rows beside it by over a third of a reversal."]}, "run_times": ["r²SCAN+rVV10 relaxation of the unit cell in our DFT code, with starts or steps proposed by the learned potential PET-MAD, and its Berry phases (12 atoms): 55 s on 8 vCPUs (AMD EPYC).", "r²SCAN+rVV10 relaxations and elastic bands of a clean wall in our DFT code, with starts or steps proposed by the learned potential PET-MAD and a rough term for long-range fields (96 atoms): 1,049 s on 16 vCPUs (AMD EPYC).", "r²SCAN+rVV10 single points in our DFT code, with a search for lower electronic states, 3 runs (96 to 192 atoms): 514 to 13,683 s each on 16 vCPUs (AMD EPYC, Intel Xeon).", "r²SCAN+rVV10 relaxations and elastic bands of the clean wall in the defect's cell, in our DFT code, with starts or steps proposed by the learned potential PET-MAD (192 atoms): 2,527 s on 32 vCPUs (AMD EPYC).", "r²SCAN+rVV10 relaxations of the defect with the wall at one place, in our DFT code, with starts or steps proposed by the learned potential PET-MAD, 10 runs (191 atoms): 98 to 6,352 s each on 16 vCPUs (AMD EPYC, Intel Xeon, Intel Xeon 6975P-C).", "r²SCAN+rVV10 relaxations in our DFT code, where the defect's forms at the wall's places differed, from each other's, 2 runs (191 atoms): 4,547 to 4,848 s each on 16 vCPUs (Intel Xeon 6975P-C, Intel Xeon Platinum 8259CL).", "a search by the learned potential PET-MAD for forms of the defect with one anion moved far, and r²SCAN+rVV10 relaxations in our DFT code of any low ones, 8 runs (191 atoms): 1,168 to 3,221 s each on 16 vCPUs (AMD EPYC, Intel Xeon, Intel Xeon 6975P-C).", "r²SCAN+rVV10 elastic bands of one step of the wall, in our DFT code, with starts or steps proposed by the learned potential PET-MAD, 5 runs (191 atoms): 2,499 to 9,999 s each on 16 vCPUs (AMD EPYC, AMD EPYC 9755, Intel Xeon 6975P-C).", "r²SCAN relaxation of the unit cell in our DFT code, with starts or steps proposed by the learned potential PET-MAD, and its Berry phases (12 atoms): 61 s on 8 vCPUs (AMD EPYC).", "r²SCAN single points in our DFT code, with a search for lower electronic states, 2 runs (191 to 192 atoms): 1,567 to 5,727 s each on 16 vCPUs (AMD EPYC).", "PBEsol relaxation of the unit cell in our DFT code, with starts or steps proposed by the learned potential PET-MAD, and its Berry phases (12 atoms): 62 s on 8 vCPUs (AMD EPYC).", "PBEsol single points in our DFT code, with a search for lower electronic states, 2 runs (191 to 192 atoms): 370 to 596 s each on 16 vCPUs (AMD EPYC, Intel Xeon).", "LDA relaxation of the unit cell in our DFT code, with starts or steps proposed by the learned potential PET-MAD, and its Berry phases (12 atoms): 55 s on 8 vCPUs (AMD EPYC).", "LDA single points in our DFT code, with a search for lower electronic states, 2 runs (191 to 192 atoms): 578 to 613 s each on 16 vCPUs (AMD EPYC, Intel Xeon).", "HSE06 relaxation of the unit cell in our DFT code, with starts or steps proposed by the learned potential PET-MAD (12 atoms): 60 s on 8 vCPUs (AMD EPYC).", "HSE06 single points in our DFT code, with a search for lower electronic states (192 atoms): 3,895 s on 32 vCPUs (AMD EPYC).", "HSE06 single points in our DFT code, with a search for lower electronic states (191 atoms): 322 s on one H100."]}